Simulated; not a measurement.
{"formula": "MnFeSe2", "space_group": "P-4m2", "property": "relaxed structure and formation energy", "method": {"name": "r²SCAN+rVV10", "program": "dft", "known_error": "On layered crystals in our tests, it missed measured formation enthalpies by 0.08 eV per atom and volumes by 1.9% on average. Its competing phases and elements may have used any of our builds. Put on one zero, their energies agreed within 0.13 meV per atom in nine of ten, but about one magnetic run in fifty ended in another state."}, "notes": ["The hull is built from a list of measured and predicted phases of these elements, in the same method. Most of those were relaxed by a learned potential and then loosely by DFT, which in a few left the potential's cell as it was.", "In our tests the cohesive energies of 22 transition metals missed by 0.4 eV per atom on average, and a compound carries its elements' errors in proportion.", "Our list of phases has no other structure of this formula, so none was compared.", "Its gap is called direct or indirect in the zone of the magnetic cell, which is 4 times as large as the crystal's primitive cell and folds its bands.", "r²SCAN's large moments can open a gap in a chalcogenide or pnictide of Fe, Co or Ni that is really a metal, as FeSe is, though a real gap may also be over twice as wide.", "r²SCAN+rVV10 can choose the wrong magnetic order, or give one to a crystal that really has none."], "caution": "Some of these results are doubtful; see the notes after them.", "values": {"formation_energy_eV_per_atom": -0.569, "energy_above_hull_meV_per_atom": 87, "cohesive_energy_eV_per_atom": 4.02, "band_gap_eV": 0.5, "gap_is_direct": true, "least_direct_gap_eV": 0.5, "density_g_per_cm3": 5.06, "volume_Å3_per_atom": 22.03, "magnetic_order": "antiferromagnetic", "kind_of_order_is_decided_in_this_method": true, "net_moment_μB_per_formula_unit": 0.0, "dimensions_of_bonding": 2, "is_polar": false, "nearest_neighbours_Å": {"Fe–Se": 2.47, "Mn–Se": 2.47}, "neighbours": {"Mn": "4 Se at 2.47 Å and 4 Fe at 2.83 Å [MnSe₄ tetrahedron]", "Fe": "4 Se at 2.47 Å and 4 Mn at 2.83 Å [FeSe₄ tetrahedron]", "Se": "2 Mn at 2.47 Å and 2 Fe at 2.47 Å"}, "shortest_distances_of_other_pairs_Å": {"Mn–Mn": 4.0, "Fe–Fe": 4.0}, "lowest_mixture_of_other_formulas": [{"formula": "FeSe", "space_group": "P4/nmm", "share_of_atoms": 0.5, "formation_energy_eV_per_atom": -0.382, "structure_is_from": "the Materials Project"}, {"formula": "MnSe", "space_group": "P6_3/mmc", "share_of_atoms": 0.5, "formation_energy_eV_per_atom": -0.93, "structure_is_from": "the Materials Project"}], "energy_above_that_mixture_meV_per_atom": 87}, "structure": {"cell": {"a": 3.998, "c": 5.512}, "sites": [["Mn", "1a", 0, 0, 0], ["Fe", "1b", 0.5, 0.5, 0], ["Se", "2g", 0, 0.5, 0.2641]], "relaxed_in": "r²SCAN+rVV10", "before_relaxation": {"source": "a calculated one from the Alexandria database", "space_group": "P-4m2", "cell": {"a": 3.569, "c": 6.078}, "sites": [["Mn", "1a", 0, 0, 0], ["Fe", "1b", 0.5, 0.5, 0], ["Se", "2g", 0, 0.5, 0.2627]]}}, "notes_on_the_results": {"notes": ["DFT reaches this structure both by itself and after a learned potential has taken the relaxation's first steps. No distortion of lower symmetry was looked for, except any that an order of spins or orbitals brings, so the crystal may be unstable against one.", "The crystal's relaxation moved far from the starting structure.", "Through its 4 Se, Mn shares edges with 4 Fe, and corners with 4 Mn (Mn–Se–Mn 108°). Through its 4 Se, Fe shares edges with 4 Mn, and corners with 4 Fe (Fe–Se–Fe 108°).", "The strongest bonds, judged by their lengths, form layers, and the shortest contact between those is Se–Se at 3.84 Å.", "The formation energy is relative to antiferromagnetic δ-Mn (lower in r²SCAN+rVV10 than its usual form), ferromagnetic bcc Fe and trigonal Se.", "In its magnetic order, a distortion strains the crystal by up to 1.7% and shifts atoms by up to 0.07 Å, which is averaged out in the structure that is given. Before that averaging, Mn has 4 Se (2 at 2.45 and 2 at 2.50 Å)."]}, "run_times": {"relaxation_and_ground_state": ["The learned potential PET-OMat, first guess at the structure, which DFT may not use (4 atoms): 11 s on 4 vCPUs (AMD EPYC).", "r²SCAN+rVV10 single point, 25 runs: from 8 s (4 atoms, 576 k-points, light settings) to 20 s (8 atoms, 256 k-points, spin-polarised, light settings) on 4 vCPUs (AMD EPYC), summing to 6.1 min.", "r²SCAN+rVV10 single point, 14 runs (spin-polarised, light settings): from 8 s (8 atoms, 245 k-points) to 32 s (16 atoms, 180 k-points) on 16 vCPUs (AMD EPYC), summing to 3.4 min.", "r²SCAN+rVV10 relaxation, 16 runs (spin-polarised): from 9 s (8 atoms, 96 k-points, 2 steps) to 45 s (16 atoms, 64 k-points, 8 steps) on 16 vCPUs (AMD EPYC), summing to 5.0 min.", "r²SCAN+rVV10 relaxation, 2 runs (4 atoms, 192 k-points, spin-polarised): 12 s (2 steps) and 16 s (6 steps) on 4 vCPUs (AMD EPYC).", "r²SCAN+rVV10 single point with band energies, 2 runs (16 atoms, 120 k-points, spin-polarised): 23 s (bands at 18 k-points) and 80 s (bands at 85 k-points) on 16 vCPUs.", "Together these used 3.1 vCPU-hours."]}}